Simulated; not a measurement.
{"formula": "Ag2SiTe3", "space_group": "Cmc2_1", "property": "electric field gradients and quadrupole couplings", "method": {"name": "r²SCAN+rVV10", "program": "dft", "known_error": "In our tests on 74 crystals, 83 quadrupole couplings of various elements lay typically 10% from the measured ones, and within 25% four times in five, though small ones can be far off."}, "notes": ["The gradients are for atoms at rest. Vzz is the tensor's principal value of largest size. A site's number counts its element's sites in the structure's order.", "Spin–orbit coupling is left out, which can move the gradients at and beside Te. In our tests it moved some heavy elements' by next to nothing, and Bi's in Bi₂Se₃ by over half.", "The remaining notes are on the crystal's structure and ground state.", "r²SCAN+rVV10 puts Cu's and Ag's filled d levels too high, so such a compound's gap is typically 0.6 to 1.1 eV too narrow, and can close."], "caution": "Some of these results are doubtful; see the notes after them.", "structure": {"cell": {"a": 13.09, "b": 7.636, "c": 7.179}, "sites": [["Ag", "8b", 0.159, 0.1581, 0], ["Si", "4a", 0, 0.3399, 0.472], ["Te", "4a", 0, 0.3473, 0.8393], ["Te", "8b", 0.1593, 0.186, 0.3817]], "relaxed_in": "r²SCAN+rVV10", "starting_structure": "a calculated one from the Alexandria database"}, "values": {"sites": {"Ag": {"Vzz_1e21_V_per_m2": 3.28, "asymmetry": 0.66, "Vzz_axis": "at 76° to its shortest bond (to Te)"}, "Si": {"Vzz_1e21_V_per_m2": -2.62, "asymmetry": 0.9}, "Te1": {"Vzz_1e21_V_per_m2": -46.3, "asymmetry": 0.61}, "Te2": {"Vzz_1e21_V_per_m2": 44.2, "asymmetry": 0.04}}}, "ground_state": {"method": "r²SCAN+rVV10", "program": "dft", "energy_above_hull_meV_per_atom": 22, "magnetic_order": "none"}, "notes_on_the_results": {"notes": ["By Löwdin's projections, Ag's d orbitals hold 9.90 electrons, and dxy + dx²−y² − (dxz + dyz)/2 − dz² is +0.01, with z along the axis of Vzz. These counts move charge from anions to cations, so they compare only between sites with like neighbours, and to about 0.03 electron. A positive imbalance makes Vzz more positive, but uneven p orbitals, which aren't counted, often outweigh it.", "Where the asymmetry is near 1, Vzz's sign and axis say little.", "The remaining notes are on the crystal's structure and ground state.", "Another structure of this formula, one built by analogy with a form of Ag₂SiS₃, in space group P2_1/c, lies 7 meV per atom below the crystal."]}, "run_times": {"this_property": ["r²SCAN+rVV10 single point with electric field gradients (12 atoms, 120 k-points): 37 s on 4 vCPUs (AMD EPYC).", "r²SCAN+rVV10 single point (12 atoms, 120 k-points): 54 s on 4 vCPUs (AMD EPYC).", "Together these used 6.1 vCPU-minutes."]}}